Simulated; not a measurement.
{"formula": "Ti3Ru4Al", "space_group": "R-3m", "property": "optical response and colour of a metal", "method": {"name": "r²SCAN", "program": "dft", "known_error": "In our tests on 21 metals, its reflectance near 633 nm missed the measured one by 4 percentage points in the median, but by 19 to 28 in copper, TiN and AuAl₂, and in an earlier test by 38 in VN."}, "notes": ["The spectrum is that of independent particles, without local fields or spin–orbit coupling. The free electrons' damping isn't calculated, but taken as 0.1 eV. The transitions between bands are smeared by 0.1 eV, and their lifetimes, which would smooth peaks and dips, are left out.", "A reflectance is a flat surface's at normal incidence, and the colour is that of its mirror reflection in daylight. They and ε are means over polarisations. The film is free-standing and has that mean ε, and the sunlight is AM1.5G. The sphere is far smaller than the wavelength, and a value for a range is a mean over photon energy.", "The lowest plasmon is taken as the first energy at which ε₁ rises through zero with an ε₂ under 2, or under 5 if that zero is sharp. The strongest peak of energy loss can lie far higher. Over 8 eV ε₁ often grazes zero, so the plasmon can be many eV wide, and another zero could have counted. Its energy hasn't been tested against measurement."], "values": {"unscreened_plasma_energy_of_free_electrons_eV": 3.99, "least_unscreened_plasma_energy_over_polarisations_eV": 3.91, "polarisation_of_plasmon_and_onset": "none, as they are those of the mean ε", "lowest_plasmon_eV": 16.09, "interband_onset_eV": null, "reflectance_percent": {"450 nm": 60, "550 nm": 58, "633 nm": 58, "650 nm": 57}, "permittivity_at_633_nm": {"ε1": 26, "ε2": 34}, "interband_ε2": {"0.5 eV": 48, "0.75 eV": 14, "1 eV": 5.5, "1.25 eV": 5.2, "1.5 eV": 16, "2 eV": 34, "3 eV": 29, "5 eV": 13}, "colour_CIELAB": {"L*": 81, "a*": 0, "b*": -1, "C*": 1}, "sunlight_absorbed_by_an_opaque_piece_percent": 45, "daylight_through_a_10_nm_film_percent": 11, "width_of_hyperbolic_range_eV": 0.0, "absorption_of_a_small_sphere_in_water_um2_per_um3": {"400 to 700 nm": 6.4, "700 to 1350 nm": 2.3}, "mean_interband_ε2_from_800_to_2500_nm": 13}, "structure": {"cell": {"a": 4.312, "c": 21.036}, "sites": [["Ti", "3a", 0, 0, 0], ["Ti", "6c", 0, 0, 0.2465], ["Ru", "6c", 0, 0, 0.1234], ["Ru", "6c", 0, 0, 0.3745], ["Al", "3b", 0, 0, 0.5]], "relaxed_in": "r²SCAN", "starting_structure": "a guess, made by putting other elements into a known structure and scaling its cell"}, "ground_state": {"method": "r²SCAN", "program": "dft", "energy_above_hull_meV_per_atom": 7, "magnetic_order": "none"}, "notes_on_the_results": {"notes": ["The free electrons' plasma energy is 3.99 eV (3.9 across c and 4.1 along c). The mean ε₁ first rises through zero at 0.91 eV, but with an ε₂ of 9.2 that is too damped to count as a plasmon. The lowest zero that is sharp, or has little loss, is the plasmon at 16.09 eV.", "Up to 8 eV, the mean ε₂ of the transitions between bands has a local peak of 36 at 2.2 eV. It is already over 1 at 0.3 eV, the lowest energy that is looked at, so no onset is given. A clear window, in which it stays under 1 just above the plasmon, is looked for only where the plasmon lies under 5 eV.", "At 633 nm, depending on the polarisation, it reflects 58% across c and 56% along c, a contrast of 2 points.", "Between 0.5 and 5 eV, a small sphere of it in water absorbs with its most prominent peak at 0.89 eV, where its cross-section for each volume is 9.2 μm² per μm³ and ε is −0.61 + 9.0i for the polarisation that absorbs most. By 5 eV that cross-section has risen further, to 35. The sphere's plasmon needs ε₁ near −3.5 and a small ε₂.", "From 3.31 eV to 3.37 eV, ε₁ is negative for one polarisation and positive for another. But to count as hyperbolic it has to be larger in size than ε₂ in both, and no such range is 0.05 eV wide. Within that stretch it comes nearest at 3.34 eV, where ε is −0.67 + 31i across c and 0.65 + 28i along c.", "The remaining notes are on the crystal's structure and ground state.", "The crystal lies 7 meV per atom above another structure of this formula, one built by analogy with a form of Ru₄AlSi₃, in space group I4/mmm."]}, "run_times": {"this_property": ["r²SCAN single point with independent-particle optics (8 atoms, 500 k-points, 123 bands, k·p interpolation between the k-points): 1.7 min on 4 vCPUs (Intel Xeon)."]}}